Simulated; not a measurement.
{"film": "amorphous Ga–Zn oxide (Ga:Zn = 1:5)", "defect": "one added H", "method": "Plane-wave PAW DFT in our DFT code, at the one k-point (¼, ¼, ¼) and at the film's own fixed lattice. r²SCAN found the structures, with the middle of a smooth cutoff at 330 eV in the searches and then at 540 eV. HSE06, DD-PBE0 and HISS are single points at those structures, at 510 eV. DD-PBE0 has 1/ε∞ = 0.288 of exact exchange, by the film's calculated ε∞, and HISS is a double range-separated hybrid. An even number of electrons was relaxed without spin, and then tested for a lower magnetic state in r²SCAN, but in the hybrids only at saddles with a narrow gap. \"HSE06, relaxed\" is no single point, but has each structure converged again in HSE06. At each charge DFT relaxed starting structures about the site, and for a full shell that stayed there a learned potential proposed more. The lowest form at the site was taken, which needn't be the lowest in the cell. Where hops were searched, it then settled, step by step, into any lower minimum that it reaches with its electrons kept, either over less than 0.2 eV or, if that minimum is no hop away, by a way no higher than its lowest hop. Values are for the settled form unless they say otherwise. H was searched throughout one sphere, of radius 3.5 Å about an O, so its forms lie at different places. At +1 it's a hydroxyl. At −1 it was searched as H⁻ on metal, and separately as a hydroxyl beside two electrons that metals trap within 4.2 Å of the H, and a level takes the lower of those in each method unless it says otherwise. That second search mostly began by drawing two metals together as the O between them made way. It had no learned potential, hops or settling, so how fast its form arises is unknown, and charge 0 wasn't started from it. A formation energy has the Fermi level at the conduction edge, counts O from ½O₂ and H from ½H₂ at rest, and has Kumagai and Oba's correction for a charge's images. A level (q/q′) is the Fermi level at which those charges tie. Levels are counted from the same method's conduction edge in the perfect cell, with its atoms at rest, so a negative one is in the gap and a positive one in the band. A hop moves an O or H by over 1.5 Å to another site, or changes what an H is bonded to. It keeps any trapped electrons at every minimum and saddle on its way, and in r²SCAN has a barrier back of at least 0.15 eV. Its barrier is r²SCAN's highest saddle over the start, with no zero-point energy or correction for images. Where it has several, those within 0.1 eV of that one were tested too, and some lower ones, as where its prefactor is large. Its rate adds the waiting time over any of them that lengthens the wait by a quarter or more in some method. An untested one may still be the slowest. A rate is along that one way, and counts no time in any minimum but the start. A hop's end may fall further. A single hop may be undone, so these aren't the activation energies of diffusion. Rates are from harmonic transition-state theory with quantum modes and no thermal expansion, times Skodje and Truhlar's tunnelling factor for a parabolic barrier. A prefactor is one saddle's rate divided by exp(−barrier/kT), so it includes the zero-point energy, which the barrier leaves out. Every method's rate has r²SCAN's prefactor, in which any other mode within 15 cm⁻¹ of zero counts as 15. A site that has no such form, as one that traps nothing, has no value. A hop is a site's lowest of its sort in r²SCAN, even where the defect would sooner ionise. A site has no value where none of that sort was converged, and may have none where its search suggests a lower one, so those that have one needn't be typical. Nor has it one in a method in which the hop is shallow, with a filled level at its start or a counted saddle over the conduction edge or within 0.3 eV of it. Two sites of a cell that give the same values, as where they lead to one form, count once. Each quantity is over the sites that have it in all the methods shown, and a method that lacks over a fifth of its sites isn't shown. Sites are grouped by the metals about the vacant site, the hydroxyl's O or the hydride, and for a level about the O that was taken out.", "film's_making": "The film is modelled by 7 cubic, periodic and stoichiometric cells of 150 atoms, with no surface and no hydrogen of their own. A learned potential cooled each from a melt, at 30 K/ps from 1,900 to 700 K, at no pressure. Most compositions were cooled more slowly, but those like this one then tend to crystallise. 1 more of this film's cells was dropped for beginning to crystallise. r²SCAN relaxed the cells to zero pressure, though a cube keeps a shear stress of about 1 GPa, and aged them: it put a vacancy (neutral, and +2) or a proton at each O, or a hydride beside each metal atom, relaxed, undid that and relaxed again, and kept any form that was over 0.04 eV lower with no O–O or metal–metal bond. A wider search can still find lower ones. A sputtered or ALD film isn't made so, and its structure may differ.", "known_errors": {"levels": "At 34 sites r²SCAN's search was repeated with twice the effort and another seed. Of their 60 forms, 49 kept their energy within 0.05 eV. Seven came out lower, by up to 0.4 eV (about 30% of r²SCAN's gap), and four higher, by up to 0.75. Forms in five compositions were relaxed again in cells eight times as large, in r²SCAN at the lower cutoff and with no new search. Some bare vacancies then gave their electrons to the band, and fell by 0.4 to 1.5 eV (30% of r²SCAN's gap or more), so the small cell can hold forms that a film wouldn't. They were all three neutral ones whose filled level lay within 0.3 eV of the conduction edge, three of 13 from there to 0.7, and seven of nine at +1 within 0.6, but none of 13 deeper forms. With electrons kept at the defect, 39 levels moved by 0.05 eV (root mean square; 4% of that gap), and 81 formation energies by 0.06, but 20 others, in which more than five atoms move over 0.5 Å, by 0.18 (15%). At the same structures, 16 r²SCAN levels differed in VASP by 0.04 eV, and 40 formation energies by 0.07 (root mean squares; 3 and 5% of the gap). From each method's conduction edge, 29 levels lay on average 0.57 eV higher in r²SCAN than in the RPA with G₀W₀'s edge, and 0.40 higher in HSE06 (19 and 14% of G₀W₀'s gap). DD-PBE0's and HISS's differed from the RPA's by 2 and 5% of it (root mean squares), though their gaps are 17% wider. Those tests were made before the hydroxyl was searched at −1. With about twice the starts its energy stayed within 0.05 eV at 17 of 24 sites, fell at six, by up to 0.3 eV (about 25% of r²SCAN's gap), and rose at one, by 0.4. A site then also starts from the whole cell's other minima, which lowered about one in eight, by a median of 0.3 eV and up to 1.2. Others may be missed by as much. In cells eight times as large, 20 forms with two electrons trapped beside one H were relaxed again too. Five of the nine whose filled level lay over r²SCAN's conduction edge or within 0.3 eV of it gave them to the band, but none of 11 deeper ones. With their electrons kept, their levels moved by 0.05 eV (root mean square; 3% of r²SCAN's gap). With the hydroxyl, 13 r²SCAN levels differed in VASP by 0.02 eV (2% of the gap), and 11 lay on average 0.57 eV over the RPA's, HSE06's 0.36 over, DD-PBE0's 0.04 under and HISS's 0.06 over (19, 12, 1 and 2% of G₀W₀'s gap). The correction for images puts its whole charge at the H, which by a model of two point charges lowers its level by about 0.02 eV.", "hops": "At 34 sites r²SCAN's search was repeated with twice the effort and another seed. Of their 50 lowest barriers, 37 stayed within 0.05 eV. The rest moved by a median of 24%, and three several-fold, mostly as the defect began in another form. At the full cutoff and with opposite finite differences, 12 hops' r²SCAN prefactors moved by 0.08 of a decade (root mean square; 20%), but the harmonic approximation itself wasn't tested. Converged again in cells eight times as large, in r²SCAN at the lower cutoff, 61 barriers moved by 0.10 eV (root mean square; 12% of their mean), and most where the defect rearranges the film widely. Nine more had saddles whose filled level lay over r²SCAN's conduction edge or within 0.3 eV of it, and at least four of those ionised. Even with their electrons kept at the defect, the nine fell by 25% on average (17% in HSE06 at those structures), and two by over 75%. At the same structures, 31 r²SCAN barriers differed in VASP by 0.05 eV (root mean square; 6%). Against the RPA at the same structures, 36 barriers of defects with H were on average 12% lower in r²SCAN, and 7 to 8% in HSE06 and DD-PBE0, while HISS's scattered by 12%. For 24 of bare vacancies, the root mean square difference was 5% in HSE06 and DD-PBE0, 10% in r²SCAN and 14% in HISS. "}, "lab_check": {"levels": "We found no measured thermodynamic level or formation energy of this defect in an amorphous film, so those and their trends with composition are unchecked. r²SCAN and HSE06 make H a shallow donor in crystalline ZnO, In₂O₃ and β-Ga₂O₃, as H or muonium is observed to be, while DD-PBE0 and HISS put its (+1/−1) level 0.3 eV under β-Ga₂O₃'s conduction edge. In dense amorphous InGaZnO₄ each method makes the lowest H⁺ stabler than the lowest H⁻ up to the conduction edge, in all eight cells, and in HSE06 no neutral atom was stable at any of 58 sites, as measured carriers and muons imply. A hydroxyl beside two trapped electrons, which was searched after that check, is stabler than the cell's lowest H⁺ at the edge in one of them in DD-PBE0 and HISS, and in none in r²SCAN or HSE06. With no bar set, H⁻'s filled level there (at the 50 or so sites where it stood out from the valence band) was on average 27% shallower in HSE06 than a measured state that grows with H but may be OH's, and 3 to 6% deeper in HISS and DD-PBE0. Five of hydrogen's harmonic wavenumbers in crystalline ZnO and In₂O₃ were 5.3% from measured ones in r²SCAN (root mean square, with the stretches' anharmonicity taken out), which just misses our bar of 5%. HSE06's gap of amorphous InGaZnO₄ is 21% under measured ones, and DD-PBE0's and HISS's are 8 to 9% over.", "hops": "We found no measurement of single hops in a film, or of H⁻'s, so only H⁺'s long-range diffusion was tested. For H⁺ in crystalline In₂O₃, HSE06's diffusivity at 450 °C was 6 times the measured one, within our bar of 30 times, but its activation energy was 44% (0.21 eV) too high, which misses our bar of 25%. In amorphous InGaZnO₄, HSE06's diffusivity (a geometric mean of eight cells) was off from four measured ones by a factor of 12 (from the logarithms' root mean square), within the bar of 30, being about 12 times too low at 100 °C and 19 times too high at 400. Its activation energy was 54% (0.44 eV) over the slope through those four, which misses the bar of 25%, and the other methods' were 46 to 68% over. The search was widened after the first comparison, in which HSE06 had a factor of 14 and 61%. The four are from one study, by way of a later paper's figure, of films rich in H whose ratio we took to be 1:1:1, and don't lie on one line: deuterium's slope up to 200 °C is 0.89 eV, and H's from 300 °C is 1.29. In crystalline ZnO, where we set no bar as measured slopes disagree, HSE06's diffusivity at 300 °C was about 85 times two measured ones, which traps may lower. Models of films' anneals and transistors' drift that were built on like calculations have missed their tests against measurements."}, "density_g/cm³": 5.27, "sites": "28 in 7 cells, each chosen at random, apart from its cell's others", "of_which_are_in_a_lower_form_of_their_cell,_to_which_the_defect_led,_and_needn't_be_typical": 2, "the level (+1/−1) from the conduction edge once each charge has made the most downhill of its lowest few hops, if any, in eV": {"sites": 28, "note": "At 4 of those 28 sites it rests on a form that is shallow in r²SCAN, with a filled level over the conduction edge or within 0.3 eV of it, and half or more of such forms ionised in a larger cell."}, "the formation energy at charge +1, in eV": {"sites": 28}, "the formation energy at charge −1, in eV": {"sites": 27, "note": "At 4 of those 27 sites it rests on a form that is shallow in r²SCAN, with a filled level over the conduction edge or within 0.3 eV of it, and half or more of such forms ionised in a larger cell."}, "the highest filled Kohn–Sham level with over 8% on H, where that is near or over the valence edge, at charge −1, from the conduction edge, in eV": {"sites": 17, "note": "It leaves out any site whose level is buried in the valence band in one of these methods, and so may be too shallow."}, "the trapped electrons' Kohn–Sham level, where it's the highest filled one, at charge −1, from the conduction edge, in eV": {"sites": 28, "note": "It leaves out any site whose level is buried in the valence band in one of these methods, and so may be too shallow. At 11 of those 28 sites it rests on a form that is shallow in r²SCAN, with a filled level over the conduction edge or within 0.3 eV of it, and half or more of such forms ionised in a larger cell."}, "the formation energy at charge −1 with H⁻ alone, in eV": {"sites": 27}, "the energy at charge −1 of the hydroxyl beside trapped electrons, over H⁻'s, in eV": {"sites": 28, "note": "At 11 of those 28 sites it rests on a form that is shallow in r²SCAN, with a filled level over the conduction edge or within 0.3 eV of it, and half or more of such forms ionised in a larger cell."}, "the barrier of the lowest hop found at charge +1 (the proton moves to another O), in eV": {"sites": 25}, "log10 of the rate per second of the lowest hop found at charge +1 (the proton moves to another O), at 100 °C": {"sites": 25}, "log10 of the rate per second of the lowest hop found at charge +1 (the proton moves to another O), at 250 °C": {"sites": 25}, "log10 of the rate per second of the lowest hop found at charge +1 (the proton moves to another O), at 400 °C": {"sites": 25}, "the barrier of the lowest hop found at charge −1 (H moves among the metals), in eV": {"sites": 26}, "log10 of the rate per second of the lowest hop found at charge −1 (H moves among the metals), at 100 °C": {"sites": 26}, "log10 of the rate per second of the lowest hop found at charge −1 (H moves among the metals), at 250 °C": {"sites": 26}, "log10 of the rate per second of the lowest hop found at charge −1 (H moves among the metals), at 400 °C": {"sites": 26}, "the barrier of the lowest hop found at charge −1 (from H on metal to a hydroxyl), in eV": {"sites": 16, "note": "In r²SCAN the hop is shallow at 9 of them, where a larger cell would probably lower its barrier."}, "log10 of the rate per second of the lowest hop found at charge −1 (from H on metal to a hydroxyl), at 100 °C": {"sites": 16}, "log10 of the rate per second of the lowest hop found at charge −1 (from H on metal to a hydroxyl), at 250 °C": {"sites": 16}, "log10 of the rate per second of the lowest hop found at charge −1 (from H on metal to a hydroxyl), at 400 °C": {"sites": 16}}